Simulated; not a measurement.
{"formula": "Fe15Ge8O36", "space_group": "P-1", "property": "band gap", "method": {"name": "HSE06, without phonons or spin–orbit coupling", "program": "dft", "known_error": "In our tests on 44 magnetic insulators of 3d metals, HSE06 missed the measured gap, mostly an edge of absorption, by 0.7 eV on average, and was usually too wide."}, "notes": ["Those differ slightly, which adds to the error of any difference between the runs, and can by itself fail a check.", "Whether the gap is direct is judged in the zone of the magnetic cell, which is twice as large as the crystal's primitive cell and folds its bands.", "The remaining notes are on the crystal's structure and ground state.", "r²SCAN+U can choose the wrong magnetic order, or give one to a crystal that really has none."], "values": {"band_gap_eV": 1.41, "gap_type": "indirect", "least_direct_gap_eV": 1.44, "sizes_of_the_largest_moments_within_atomic_spheres_μB": {"Fe": 4.03, "O": 0.15}}, "structure": {"cell": {"a": 7.835, "b": 9.008, "c": 10.486, "alpha": 65.99, "beta": 81.51, "gamma": 79.33}, "sites": [["Fe", "1a", 0, 0, 0], ["Fe", "2i", 0.037, 0.7637, 0.8025], ["Fe", "2i", 0.1651, 0.727, 0.4849], ["Fe", "2i", 0.1896, 0.0461, 0.488], ["Fe", "2i", 0.1907, 0.3883, 0.4881], ["Fe", "2i", 0.2544, 0.0891, 0.7503], ["Fe", "2i", 0.3088, 0.4382, 0.9994], ["Fe", "2i", 0.3374, 0.7761, 0.0067], ["Ge", "2i", 0.0084, 0.4102, 0.8067], ["Ge", "2i", 0.317, 0.0225, 0.1774], ["Ge", "2i", 0.4764, 0.7487, 0.6943], ["Ge", "2i", 0.4787, 0.4093, 0.6917], ["O", "2i", 0.0247, 0.5077, 0.6188], ["O", "2i", 0.0467, 0.8583, 0.6052], ["O", "2i", 0.0905, 0.1851, 0.5974], ["O", "2i", 0.1103, 0.2082, 0.8589], ["O", "2i", 0.1112, 0.5347, 0.8581], ["O", "2i", 0.1446, 0.885, 0.8701], ["O", "2i", 0.1987, 0.2226, 0.1249], ["O", "2i", 0.2025, 0.5852, 0.1092], ["O", "2i", 0.2232, 0.9122, 0.1091], ["O", "2i", 0.2785, 0.9364, 0.3607], ["O", "2i", 0.3072, 0.5857, 0.3874], ["O", "2i", 0.3064, 0.2554, 0.3759], ["O", "2i", 0.3638, 0.9474, 0.6288], ["O", "2i", 0.3624, 0.3017, 0.6362], ["O", "2i", 0.3842, 0.6217, 0.6347], ["O", "2i", 0.4566, 0.6562, 0.8791], ["O", "2i", 0.459, 0.9737, 0.868], ["O", "2i", 0.4676, 0.3309, 0.8743]], "relaxed_in": "r²SCAN+U (U = 2.5 eV on Fe)", "starting_structure": "a calculated one from the Materials Project"}, "ground_state": {"method": "r²SCAN+U", "program": "dft", "energy_above_hull_meV_per_atom": 19, "band_gap_eV": 0.93, "magnetic_order": "antiferromagnetic"}, "run_times": {"this_property": ["HSE06 single point with band energies (118 atoms, 4 k-points, bands at 2 k-points, spin-polarised): 7.5 min on 32 vCPUs (AMD EPYC).", "PBEsol+U single point (118 atoms, 4 k-points, spin-polarised): 1.8 min on 16 vCPUs (AMD EPYC).", "PBEsol+U single point (118 atoms, 4 k-points, spin-polarised): 1.7 min on 4 vCPUs (Intel Xeon 6975P-C).", "PBEsol+U search for the lowest filling of the orbitals (118 atoms, 4 k-points, spin-polarised, light settings): 7.6 min on 32 vCPUs (AMD EPYC).", "HSE06 single point with band energies (118 atoms, 4 k-points, bands at 2 k-points, spin-polarised): 99 min on 32 vCPUs (Intel Xeon).", "Together these used 62 vCPU-hours."]}}